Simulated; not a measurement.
{"formula": "Zr4SnC2S", "space_group": "P-6m2", "property": "Mössbauer parameters", "of": {"nucleus": "119Sn"}, "method": {"name": "r²SCAN", "program": "dft", "known_error": "In our tests its isomer shifts missed 27 measured ones by 0.12 mm/s on average, and its splittings were typically a quarter off, and too large for tin(II)."}, "notes": ["The parameters are for atoms at rest. Velocities are for the γ ray of 23.87 keV. The splitting has the sign of eQVzz, for the excited level's tabulated quadrupole moment Q of −132 mb (Stone, IAEA, INDC(NDS)-0833, 2021).", "The isomer shift is against CaSnO₃ or SnO₂, from the density at the nucleus by a straight line that is fitted to the measured shifts of 27 sites. How well it ranks similar crystals hasn't been tested.", "Spin–orbit coupling is left out, which can move the gradients at and beside Sn. In our tests it moved some heavy elements' by next to nothing, and Bi's in Bi₂Se₃ by over half."], "values": {"sites": {"Sn": {"isomer_shift_mm_per_s": 2.09, "quadrupole_splitting_mm_per_s": 2.64, "Vzz_1e21_V_per_m2": -31.9, "asymmetry": 0, "Vzz_axis": "along c"}}}, "structure": {"cell": {"a": 3.397, "c": 13.447}, "sites": [["Zr", "2g", 0, 0, 0.3645], ["Zr", "2h", "1/3", "2/3", 0.1798], ["Sn", "1a", 0, 0, 0], ["C", "2i", "2/3", "1/3", 0.2716], ["S", "1d", "1/3", "2/3", 0.5]], "relaxed_in": "r²SCAN", "starting_structure": "a calculated one from the Open Quantum Materials Database"}, "ground_state": {"method": "r²SCAN", "program": "dft", "energy_above_hull_meV_per_atom": 0, "magnetic_order": "none"}, "notes_on_the_results": {"notes": ["By Löwdin's projections, Sn's valence shell holds 1.46 s and 2.86 p electrons, of which the p orbital along the axis of Vzz holds 1.22 electrons, and the two across it 0.82 each on average. These counts move charge from anions to cations, so they compare only between sites with like neighbours, and to about 0.03 electron. In our tests such counts followed large changes of a gradient, but not always those of about 10%. In a few test crystals an s electron was worth about +3.6 mm/s of shift, and a p electron −0.4."]}, "run_times": {"this_property": ["r²SCAN single point with electric field gradients (8 atoms, 3,456 k-points): 17 s on 16 vCPUs (AMD EPYC).", "r²SCAN single point with electric field gradients (8 atoms, 1,805 k-points): 27 s on 4 vCPUs (AMD EPYC).", "r²SCAN single point (8 atoms, 900 k-points): 24 s on 4 vCPUs (AMD EPYC).", "Together these used 7.9 vCPU-minutes."]}}